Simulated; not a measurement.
{"material": "amorphous La₀.₉Ti₀.₁O₀.₉₄N₀.₄ on 4H-SiC", "family": "amorphous insulators on GaN and silicon carbide", "design": {"channel": "4H-SiC", "host": "La", "guest": "Ti", "share": 0.1, "nitrogen": 0.3}, "what": "one periodic stack of amorphous La₀.₉Ti₀.₁O₀.₉₄N₀.₄ and 4H-SiC(0001), with two interfaces", "formula": "La35Ti4C120H24N19O44Si120", "method": "Quenched from the melt with the learned potential PET-MAD, and partly relaxed in r²SCAN with the channel's inner planes held. The barriers use this stack's line-up, HSE06 edges for the channel, and dielectric-dependent PBE0 edges for the vibrating glass. The channel is two mirrored halves, whose backs are capped with hydrogen and face each other across a gap.", "check_against_measurements": {"summary": "Barriers for holes were compared with 18 photoemission values from three groups, mostly of simple oxides on GaN. A change of insulator within one group's values was 0.63 eV off, against 1.03 eV for predicting no change, but among the metal oxides alone it was hardly better than predicting no change. Barriers for electrons failed the same check (1.6 eV off, no better than no change), and oxynitrides, the interface's own dipole and the other properties are unchecked.", "properties": {"barrier for holes": {"bar": "missed, with an error in a change of 0.63 eV, where 0.5 was allowed and predicting no change gives 1.03", "least_change_taken_as_resolved": "0.65 eV"}}, "failed": {"barrier for electrons": "an error in a change of 1.63 eV, against a bar of 0.50 and 1.60 for predicting no change"}}, "known_limit": "Against 12 measured cases on GaN and SiC, ten of this method's conduction edges were within about 0.8 eV, as often high as low. MgO's was about 3 eV too low, and that of an oxide of Al and Ti 1.5 eV too high. So a change in the barrier for electrons between insulators was no better than predicting none.", "caveats": ["By our own rule, a cell is partly crystallised if its cations' strongest Bragg peak is over half a perfect crystal's. Glassy ones have 0.15 to 0.4 of it, and some lie between.", "The hybrid's gaps of these glasses can miss those of real films by about 2 eV either way. Silica's is 9.9 eV against a measured 8.9 (Afanas'ev and Stesmans, 2000), and MgO's barriers on GaN are 2.3 eV for holes and 0.1 for electrons, against a measured 1.2 and 2.8 (Supardan and colleagues, 2019)."], "quench_ps": 13.8, "partly_crystallised": false, "strongest_bragg_peak_of_the_cations": 0.376, "barriers_ev": {"electrons": -0.519, "holes": 0.579}, "r2scan_gap_at_one_k_point_ev": 0.74, "largest_force_left_ev_angstrom": 0.343, "structure_from_learned_potential": {"lattice_angstrom": [[9.228, 5.328, 0.0], [-9.228, 5.328, 0.0], [0.0, 0.0, 48.106]], "sites_fractional": [["Si", 0.9945, 0.5019, 0.5698], ["Si", 0.1635, 0.8315, 0.5639], ["Si", 0.003, 0.0049, 0.5719], ["Si", 0.1626, 0.3359, 0.5727], ["Si", 0.329, 0.6668, 0.5699], ["Si", 0.3366, 0.1733, 0.5703], ["Si", 0.501, 0.5085, 0.5737], ["Si", 0.6734, 0.8394, 0.5686], ["Si", 0.4936, 0.9948, 0.5704], ["Si", 0.6635, 0.3349, 0.5709], ["Si", 0.8306, 0.6659, 0.5675], ["Si", 0.826, 0.1679, 0.5698], ["C", 0.1638, 0.6646, 0.5555], ["C", 0.3321, 0.0029, 0.5565], ["C", 0.1675, 0.171, 0.5584], ["C", 0.3304, 0.5002, 0.5584], ["C", 0.4993, 0.8326, 0.5571], ["C", 0.5003, 0.3398, 0.5578], ["C", 0.6653, 0.6684, 0.5563], ["C", 0.8382, 0.0072, 0.5565], ["C", 0.6589, 0.1653, 0.5571], ["C", 0.8294, 0.499, 0.5561], ["C", 0.9973, 0.836, 0.556], ["C", 0.9972, 0.3349, 0.5579], ["Si", 0.1662, 0.6657, 0.5165], ["Si", 0.3337, 0.0011, 0.5169], ["Si", 0.1665, 0.1679, 0.5182], ["Si", 0.3329, 0.4994, 0.5184], ["Si", 0.5001, 0.8332, 0.5175], ["Si", 0.5001, 0.3351, 0.5181], ["Si", 0.6655, 0.666, 0.5173], ["Si", 0.8349, 0.0017, 0.5174], ["Si", 0.6649, 0.1663, 0.5177], ["Si", 0.8321, 0.499, 0.5171], ["Si", 0.9993, 0.8343, 0.5166], ["Si", 1.0, 0.3335, 0.518], ["C", 0.1667, 0.5, 0.5043], ["C", 0.3333, 0.8333, 0.5043], ["C", 0.1667, 1.0, 0.5043], ["C", 0.3333, 0.3333, 0.5043], ["C", 0.5, 0.6667, 0.5043], ["C", 0.5, 0.1667, 0.5043], ["C", 0.6667, 0.5, 0.5043], ["C", 0.8333, 0.8333, 0.5043], ["C", 0.6667, 1.0, 0.5043], ["C", 0.8333, 0.3333, 0.5043], ["C", 0.0, 0.6667, 0.5043], ["C", 0.0, 0.1667, 0.5043], ["Si", 0.1667, 0.5, 0.465], ["Si", 0.3333, 0.8333, 0.465], ["Si", 0.1667, 1.0, 0.465], ["Si", 0.3333, 0.3333, 0.465], ["Si", 0.5, 0.6667, 0.465], ["Si", 0.5, 0.1667, 0.465], ["Si", 0.6667, 0.5, 0.465], ["Si", 0.8333, 0.8333, 0.465], ["Si", 0.6667, 1.0, 0.465], ["Si", 0.8333, 0.3333, 0.465], ["Si", 0.0, 0.6667, 0.465], ["Si", 0.0, 0.1667, 0.465], ["C", 0.1667, 0.6667, 0.4519], ["C", 0.3333, 0.0, 0.4519], ["C", 0.1667, 0.1667, 0.4519], ["C", 0.3333, 0.5, 0.4519], ["C", 0.5, 0.8333, 0.4519], ["C", 0.5, 0.3333, 0.4519], ["C", 0.6667, 0.6667, 0.4519], ["C", 0.8333, 0.0, 0.4519], ["C", 0.6667, 0.1667, 0.4519], ["C", 0.8333, 0.5, 0.4519], ["C", 0.0, 0.8333, 0.4519], ["C", 0.0, 0.3333, 0.4519], ["Si", 0.1667, 0.6667, 0.4126], ["Si", 0.3333, 0.0, 0.4126], ["Si", 0.1667, 0.1667, 0.4126], ["Si", 0.3333, 0.5, 0.4126], ["Si", 0.5, 0.8333, 0.4126], ["Si", 0.5, 0.3333, 0.4126], ["Si", 0.6667, 0.6667, 0.4126], ["Si", 0.8333, 0.0, 0.4126], ["Si", 0.6667, 0.1667, 0.4126], ["Si", 0.8333, 0.5, 0.4126], ["Si", 0.0, 0.8333, 0.4126], ["Si", 0.0, 0.3333, 0.4126], ["C", 1.0, 0.5, 0.3997], ["C", 0.1667, 0.8333, 0.3997], ["C", 0.0, 0.0, 0.3997], ["C", 0.1667, 0.3333, 0.3997], ["C", 0.3333, 0.6667, 0.3997], ["C", 0.3333, 0.1667, 0.3997], ["C", 0.5, 0.5, 0.3997], ["C", 0.6667, 0.8333, 0.3997], ["C", 0.5, 1.0, 0.3997], ["C", 0.6667, 0.3333, 0.3997], ["C", 0.8333, 0.6667, 0.3997], ["C", 0.8333, 0.1667, 0.3997], ["Si", 1.0, 0.5, 0.3603], ["Si", 0.1667, 0.8333, 0.3603], ["Si", 0.0, 0.0, 0.3603], ["Si", 0.1667, 0.3333, 0.3603], ["Si", 0.3333, 0.6667, 0.3603], ["Si", 0.3333, 0.1667, 0.3603], ["Si", 0.5, 0.5, 0.3603], ["Si", 0.6667, 0.8333, 0.3603], ["Si", 0.5, 1.0, 0.3603], ["Si", 0.6667, 0.3333, 0.3603], ["Si", 0.8333, 0.6667, 0.3603], ["Si", 0.8333, 0.1667, 0.3603], ["C", 0.1667, 0.6667, 0.3472], ["C", 0.3333, 0.0, 0.3472], ["C", 0.1667, 0.1667, 0.3472], ["C", 0.3333, 0.5, 0.3472], ["C", 0.5, 0.8333, 0.3472], ["C", 0.5, 0.3333, 0.3472], ["C", 0.6667, 0.6667, 0.3472], ["C", 0.8333, 0.0, 0.3472], ["C", 0.6667, 0.1667, 0.3472], ["C", 0.8333, 0.5, 0.3472], ["C", 0.0, 0.8333, 0.3472], ["C", 0.0, 0.3333, 0.3472], ["H", 0.1667, 0.6667, 0.3249], ["H", 0.3333, 0.0, 0.3249], ["H", 0.1667, 0.1667, 0.3249], ["H", 0.3333, 0.5, 0.3249], ["H", 0.5, 0.8333, 0.3249], ["H", 0.5, 0.3333, 0.3249], ["H", 0.6667, 0.6667, 0.3249], ["H", 0.8333, 0.0, 0.3249], ["H", 0.6667, 0.1667, 0.3249], ["H", 0.8333, 0.5, 0.3249], ["H", 0.0, 0.8333, 0.3249], ["H", 0.0, 0.3333, 0.3249], ["Si", 0.0013, 0.5016, 0.0], ["Si", 0.1691, 0.8343, 0.0017], ["Si", 0.0079, 0.0017, 0.9993], ["Si", 0.1629, 0.3333, 0.9993], ["Si", 0.3331, 0.6624, 0.0033], ["Si", 0.3391, 0.1693, 0.001], ["Si", 0.4955, 0.4994, 0.997], ["Si", 0.6776, 0.8332, 0.9989], ["Si", 0.4983, 0.9966, 0.9988], ["Si", 0.6664, 0.3294, 0.9992], ["Si", 0.8331, 0.6626, 0.9999], ["Si", 0.8321, 0.1579, 0.0007], ["C", 0.1675, 0.666, 0.014], ["C", 0.3354, 0.0002, 0.0137], ["C", 0.1705, 0.1692, 0.013], ["C", 0.331, 0.4956, 0.0137], ["C", 0.5057, 0.8324, 0.0118], ["C", 0.5042, 0.337, 0.0128], ["C", 0.666, 0.6636, 0.0123], ["C", 0.8382, 0.9967, 0.0138], ["C", 0.6656, 0.1626, 0.0128], ["C", 0.8329, 0.4968, 0.0129], ["C", 0.9997, 0.8312, 0.0132], ["C", 0.9969, 0.332, 0.0129], ["Si", 0.1667, 0.6667, 0.053], ["Si", 0.3336, 0.0001, 0.0526], ["Si", 0.1672, 0.1673, 0.0521], ["Si", 0.333, 0.499, 0.0525], ["Si", 0.5013, 0.8332, 0.052], ["Si", 0.5012, 0.3348, 0.0519], ["Si", 0.6663, 0.666, 0.0517], ["Si", 0.8342, 0.999, 0.0524], ["Si", 0.6661, 0.1661, 0.052], ["Si", 0.8327, 0.499, 0.0521], ["Si", 0.0001, 0.8332, 0.0523], ["Si", 0.9994, 0.3332, 0.0521], ["C", 0.1667, 0.5, 0.0653], ["C", 0.3333, 0.8333, 0.0653], ["C", 0.1667, 1.0, 0.0653], ["C", 0.3333, 0.3333, 0.0653], ["C", 0.5, 0.6667, 0.0653], ["C", 0.5, 0.1667, 0.0653], ["C", 0.6667, 0.5, 0.0653], ["C", 0.8333, 0.8333, 0.0653], ["C", 0.6667, 1.0, 0.0653], ["C", 0.8333, 0.3333, 0.0653], ["C", 0.0, 0.6667, 0.0653], ["C", 0.0, 0.1667, 0.0653], ["Si", 0.1667, 0.5, 0.1047], ["Si", 0.3333, 0.8333, 0.1047], ["Si", 0.1667, 1.0, 0.1047], ["Si", 0.3333, 0.3333, 0.1047], ["Si", 0.5, 0.6667, 0.1047], ["Si", 0.5, 0.1667, 0.1047], ["Si", 0.6667, 0.5, 0.1047], ["Si", 0.8333, 0.8333, 0.1047], ["Si", 0.6667, 1.0, 0.1047], ["Si", 0.8333, 0.3333, 0.1047], ["Si", 0.0, 0.6667, 0.1047], ["Si", 0.0, 0.1667, 0.1047], ["C", 0.1667, 0.6667, 0.1178], ["C", 0.3333, 0.0, 0.1178], ["C", 0.1667, 0.1667, 0.1178], ["C", 0.3333, 0.5, 0.1178], ["C", 0.5, 0.8333, 0.1178], ["C", 0.5, 0.3333, 0.1178], ["C", 0.6667, 0.6667, 0.1178], ["C", 0.8333, 0.0, 0.1178], ["C", 0.6667, 0.1667, 0.1178], ["C", 0.8333, 0.5, 0.1178], ["C", 0.0, 0.8333, 0.1178], ["C", 0.0, 0.3333, 0.1178], ["Si", 0.1667, 0.6667, 0.157], ["Si", 0.3333, 0.0, 0.157], ["Si", 0.1667, 0.1667, 0.157], ["Si", 0.3333, 0.5, 0.157], ["Si", 0.5, 0.8333, 0.157], ["Si", 0.5, 0.3333, 0.157], ["Si", 0.6667, 0.6667, 0.157], ["Si", 0.8333, 0.0, 0.157], ["Si", 0.6667, 0.1667, 0.157], ["Si", 0.8333, 0.5, 0.157], ["Si", 0.0, 0.8333, 0.157], ["Si", 0.0, 0.3333, 0.157], ["C", 1.0, 0.5, 0.17], ["C", 0.1667, 0.8333, 0.17], ["C", 0.0, 0.0, 0.17], ["C", 0.1667, 0.3333, 0.17], ["C", 0.3333, 0.6667, 0.17], ["C", 0.3333, 0.1667, 0.17], ["C", 0.5, 0.5, 0.17], ["C", 0.6667, 0.8333, 0.17], ["C", 0.5, 1.0, 0.17], ["C", 0.6667, 0.3333, 0.17], ["C", 0.8333, 0.6667, 0.17], ["C", 0.8333, 0.1667, 0.17], ["Si", 1.0, 0.5, 0.2094], ["Si", 0.1667, 0.8333, 0.2094], ["Si", 0.0, 0.0, 0.2094], ["Si", 0.1667, 0.3333, 0.2094], ["Si", 0.3333, 0.6667, 0.2094], ["Si", 0.3333, 0.1667, 0.2094], ["Si", 0.5, 0.5, 0.2094], ["Si", 0.6667, 0.8333, 0.2094], ["Si", 0.5, 1.0, 0.2094], ["Si", 0.6667, 0.3333, 0.2094], ["Si", 0.8333, 0.6667, 0.2094], ["Si", 0.8333, 0.1667, 0.2094], ["C", 0.1667, 0.6667, 0.2225], ["C", 0.3333, 0.0, 0.2225], ["C", 0.1667, 0.1667, 0.2225], ["C", 0.3333, 0.5, 0.2225], ["C", 0.5, 0.8333, 0.2225], ["C", 0.5, 0.3333, 0.2225], ["C", 0.6667, 0.6667, 0.2225], ["C", 0.8333, 0.0, 0.2225], ["C", 0.6667, 0.1667, 0.2225], ["C", 0.8333, 0.5, 0.2225], ["C", 0.0, 0.8333, 0.2225], ["C", 0.0, 0.3333, 0.2225], ["H", 0.1667, 0.6667, 0.2447], ["H", 0.3333, 0.0, 0.2447], ["H", 0.1667, 0.1667, 0.2447], ["H", 0.3333, 0.5, 0.2447], ["H", 0.5, 0.8333, 0.2447], ["H", 0.5, 0.3333, 0.2447], ["H", 0.6667, 0.6667, 0.2447], ["H", 0.8333, 0.0, 0.2447], ["H", 0.6667, 0.1667, 0.2447], ["H", 0.8333, 0.5, 0.2447], ["H", 0.0, 0.8333, 0.2447], ["H", 0.0, 0.3333, 0.2447], ["N", 0.3216, 0.0488, 0.6657], ["N", 0.6326, 0.1677, 0.9123], ["La", 0.742, 0.8952, 0.698], ["La", 0.5712, 0.1454, 0.6382], ["O", 0.0613, 0.541, 0.8157], ["La", 0.8997, 0.7578, 0.7603], ["O", 0.1547, 0.3387, 0.9659], ["O", 0.3376, 0.0902, 0.9182], ["N", 0.7665, 0.2923, 0.8454], ["N", 0.921, 0.3622, 0.6566], ["O", 0.6861, 0.9822, 0.7598], ["La", 0.4466, 0.8998, 0.7432], ["O", 0.6298, 0.3401, 0.6726], ["O", 0.6669, 0.3388, 0.605], ["La", 0.1376, 0.5516, 0.6404], ["O", 0.0093, 0.5206, 0.9664], ["O", 0.4668, 0.9723, 0.6044], ["N", 0.5009, 0.5247, 0.6092], ["O", 0.451, 0.4601, 0.7375], ["N", 0.7512, 0.6031, 0.8578], ["La", 0.7259, 0.2186, 0.7677], ["La", 0.2698, 0.2683, 0.9352], ["O", 0.5879, 0.7531, 0.9087], ["La", 0.1363, 0.858, 0.6946], ["La", 0.8732, 0.3139, 0.937], ["O", 0.7079, 0.6894, 0.7921], ["N", 0.3477, 0.5813, 0.8417], ["O", 0.9006, 0.1346, 0.7059], ["La", 0.1253, 0.5669, 0.876], ["O", 0.232, 0.2837, 0.6996], ["La", 0.0541, 0.7376, 0.9385], ["N", 0.2741, 0.2986, 0.8039], ["O", 0.8059, 0.1666, 0.6034], ["O", 0.8287, 0.1346, 0.9675], ["O", 0.8404, 0.6733, 0.6019], ["La", 0.7952, 0.2696, 0.696], ["La", 0.5125, 0.7439, 0.6329], ["O", 0.1531, 0.3318, 0.6078], ["O", 0.0748, 0.3013, 0.8622], ["O", 0.9904, 0.5169, 0.6032], ["La", 0.3025, 0.7619, 0.817], ["O", 0.9326, 0.1257, 0.9167], ["La", 0.9461, 0.8211, 0.8687], ["La", 0.0877, 0.5742, 0.7597], ["O", 0.9413, 0.8827, 0.7191], ["N", 0.7033, 0.8541, 0.6036], ["La", 0.6453, 0.3591, 0.8795], ["Ti", 0.5056, 0.1412, 0.9425], ["La", 0.6586, 0.5983, 0.9308], ["La", 0.5807, 0.71, 0.8625], ["La", 0.0665, 0.3296, 0.8119], ["Ti", 0.8776, 0.9706, 0.9413], ["La", 0.4494, 0.5212, 0.782], ["La", 0.7637, 0.9284, 0.8011], ["La", 0.9246, 0.1555, 0.6383], ["O", 0.8371, 0.6568, 0.9662], ["La", 0.3157, 0.3327, 0.8535], ["N", 0.0237, 0.007, 0.9639], ["La", 0.4402, 0.7609, 0.9418], ["N", 0.4779, 0.5041, 0.9621], ["O", 0.5355, 0.9515, 0.8482], ["N", 0.0589, 0.7239, 0.6544], ["O", 0.5111, 0.7702, 0.7132], ["O", 0.3444, 0.1698, 0.6045], ["O", 0.9262, 0.5257, 0.9069], ["N", 0.4444, 0.178, 0.8485], ["O", 0.7665, 0.7997, 0.6558], ["O", 0.3596, 0.1765, 0.9675], ["La", 0.3258, 0.5351, 0.7084], ["O", 0.6904, 0.0506, 0.6653], ["O", 0.2043, 0.7057, 0.7205], ["O", 0.8374, 0.4965, 0.7668], ["O", 0.1609, 0.7915, 0.8557], ["O", 0.1103, 0.7886, 0.7825], ["O", 0.6963, 0.8378, 0.9644], ["O", 0.6641, 0.3127, 0.9647], ["O", 0.4596, 0.4138, 0.897], ["O", 0.8993, 0.8327, 0.9173], ["Ti", 0.8401, 0.8282, 0.6201], ["O", 0.337, 0.6649, 0.774], ["La", 0.3478, 0.3429, 0.636], ["La", 0.0701, 0.1501, 0.7357], ["N", 0.4679, 0.0345, 0.7936], ["O", 0.3135, 0.6711, 0.6037], ["N", 0.4834, 0.9858, 0.9635], ["La", 0.2535, 0.0662, 0.7887], ["La", 0.8299, 0.5161, 0.8173], ["La", 0.8238, 0.1194, 0.8731], ["O", 0.2548, 0.0706, 0.7402], ["O", 0.5805, 0.1535, 0.7279], ["O", 0.9817, 0.9906, 0.7807], ["N", 0.254, 0.7366, 0.9113], ["La", 0.3717, 0.9664, 0.8838], ["N", 0.0112, 0.995, 0.6085], ["Ti", 0.5585, 0.1172, 0.8283], ["N", 0.8169, 0.9275, 0.8499], ["La", 0.4262, 0.2385, 0.7068], ["La", 0.813, 0.5157, 0.6394], ["La", 0.2023, 0.9245, 0.624], ["N", 0.7751, 0.245, 0.8171], ["O", 0.3504, 0.5434, 0.6611], ["O", 0.0008, 0.3201, 0.7623]]}, "structure_after_r2scan": {"lattice_angstrom": [[9.228, 5.328, 0.0], [-9.228, 5.328, 0.0], [0.0, 0.0, 48.106]], "sites_fractional": [["Si", 0.9933, 0.501, 0.5697], ["Si", 0.1632, 0.8325, 0.5606], ["Si", 0.0031, 0.006, 0.5719], ["Si", 0.1631, 0.336, 0.5726], ["Si", 0.3315, 0.669, 0.5705], ["Si", 0.3347, 0.1734, 0.5699], ["Si", 0.5005, 0.5065, 0.5736], ["Si", 0.673, 0.8377, 0.5688], ["Si", 0.4968, 0.9967, 0.5705], ["Si", 0.6632, 0.3335, 0.5712], ["Si", 0.8298, 0.6643, 0.5673], ["Si", 0.828, 0.1676, 0.5703], ["C", 0.1643, 0.666, 0.5559], ["C", 0.3324, 0.0025, 0.5564], ["C", 0.1667, 0.1712, 0.5578], ["C", 0.3305, 0.5014, 0.5584], ["C", 0.5, 0.8333, 0.5571], ["C", 0.5002, 0.3381, 0.5576], ["C", 0.6653, 0.6675, 0.5561], ["C", 0.8375, 0.0059, 0.5566], ["C", 0.6611, 0.1659, 0.5572], ["C", 0.8288, 0.4982, 0.556], ["C", 0.9984, 0.8357, 0.556], ["C", 0.9979, 0.3353, 0.5578], ["Si", 0.1663, 0.6653, 0.5164], ["Si", 0.3342, 0.0014, 0.5165], ["Si", 0.1662, 0.1683, 0.5181], ["Si", 0.3332, 0.4999, 0.5186], ["Si", 0.5006, 0.8331, 0.5177], ["Si", 0.5002, 0.3352, 0.5182], ["Si", 0.6652, 0.6655, 0.5174], ["Si", 0.8349, 0.0018, 0.5177], ["Si", 0.6655, 0.1662, 0.5179], ["Si", 0.8313, 0.4982, 0.5172], ["Si", 0.999, 0.8342, 0.5163], ["Si", 0.9996, 0.3332, 0.5182], ["C", 0.1667, 0.5, 0.5043], ["C", 0.3333, 0.8333, 0.5043], ["C", 0.1667, 1.0, 0.5043], ["C", 0.3333, 0.3333, 0.5043], ["C", 0.5, 0.6667, 0.5043], ["C", 0.5, 0.1667, 0.5043], ["C", 0.6667, 0.5, 0.5043], ["C", 0.8333, 0.8333, 0.5043], ["C", 0.6667, 1.0, 0.5043], ["C", 0.8333, 0.3333, 0.5043], ["C", 0.0, 0.6667, 0.5043], ["C", 0.0, 0.1667, 0.5043], ["Si", 0.1667, 0.5, 0.465], ["Si", 0.3333, 0.8333, 0.465], ["Si", 0.1667, 1.0, 0.465], ["Si", 0.3333, 0.3333, 0.465], ["Si", 0.5, 0.6667, 0.465], ["Si", 0.5, 0.1667, 0.465], ["Si", 0.6667, 0.5, 0.465], ["Si", 0.8333, 0.8333, 0.465], ["Si", 0.6667, 1.0, 0.465], ["Si", 0.8333, 0.3333, 0.465], ["Si", 0.0, 0.6667, 0.465], ["Si", 0.0, 0.1667, 0.465], ["C", 0.1667, 0.6667, 0.4519], ["C", 0.3333, 0.0, 0.4519], ["C", 0.1667, 0.1667, 0.4519], ["C", 0.3333, 0.5, 0.4519], ["C", 0.5, 0.8333, 0.4519], ["C", 0.5, 0.3333, 0.4519], ["C", 0.6667, 0.6667, 0.4519], ["C", 0.8333, 0.0, 0.4519], ["C", 0.6667, 0.1667, 0.4519], ["C", 0.8333, 0.5, 0.4519], ["C", 0.0, 0.8333, 0.4519], ["C", 0.0, 0.3333, 0.4519], ["Si", 0.1667, 0.6667, 0.4126], ["Si", 0.3333, 0.0, 0.4126], ["Si", 0.1667, 0.1667, 0.4126], ["Si", 0.3333, 0.5, 0.4126], ["Si", 0.5, 0.8333, 0.4126], ["Si", 0.5, 0.3333, 0.4126], ["Si", 0.6667, 0.6667, 0.4126], ["Si", 0.8333, 0.0, 0.4126], ["Si", 0.6667, 0.1667, 0.4126], ["Si", 0.8333, 0.5, 0.4126], ["Si", 0.0, 0.8333, 0.4126], ["Si", 0.0, 0.3333, 0.4126], ["C", 1.0, 0.5, 0.3997], ["C", 0.1667, 0.8333, 0.3997], ["C", 0.0, 0.0, 0.3997], ["C", 0.1667, 0.3333, 0.3997], ["C", 0.3333, 0.6667, 0.3997], ["C", 0.3333, 0.1667, 0.3997], ["C", 0.5, 0.5, 0.3997], ["C", 0.6667, 0.8333, 0.3997], ["C", 0.5, 1.0, 0.3997], ["C", 0.6667, 0.3333, 0.3997], ["C", 0.8333, 0.6667, 0.3997], ["C", 0.8333, 0.1667, 0.3997], ["Si", 1.0, 0.5, 0.3603], ["Si", 0.1667, 0.8333, 0.3603], ["Si", 0.0, 0.0, 0.3603], ["Si", 0.1667, 0.3333, 0.3603], ["Si", 0.3333, 0.6667, 0.3603], ["Si", 0.3333, 0.1667, 0.3603], ["Si", 0.5, 0.5, 0.3603], ["Si", 0.6667, 0.8333, 0.3603], ["Si", 0.5, 1.0, 0.3603], ["Si", 0.6667, 0.3333, 0.3603], ["Si", 0.8333, 0.6667, 0.3603], ["Si", 0.8333, 0.1667, 0.3603], ["C", 0.1667, 0.6667, 0.3472], ["C", 0.3333, 0.0, 0.3472], ["C", 0.1667, 0.1667, 0.3472], ["C", 0.3333, 0.5, 0.3472], ["C", 0.5, 0.8333, 0.3472], ["C", 0.5, 0.3333, 0.3472], ["C", 0.6667, 0.6667, 0.3472], ["C", 0.8333, 0.0, 0.3472], ["C", 0.6667, 0.1667, 0.3472], ["C", 0.8333, 0.5, 0.3472], ["C", 0.0, 0.8333, 0.3472], ["C", 0.0, 0.3333, 0.3472], ["H", 0.1667, 0.6667, 0.3249], ["H", 0.3333, 0.0, 0.3249], ["H", 0.1667, 0.1667, 0.3249], ["H", 0.3333, 0.5, 0.3249], ["H", 0.5, 0.8333, 0.3249], ["H", 0.5, 0.3333, 0.3249], ["H", 0.6667, 0.6667, 0.3249], ["H", 0.8333, 0.0, 0.3249], ["H", 0.6667, 0.1667, 0.3249], ["H", 0.8333, 0.5, 0.3249], ["H", 0.0, 0.8333, 0.3249], ["H", 0.0, 0.3333, 0.3249], ["Si", 0.0013, 0.5018, 0.9993], ["Si", 0.1681, 0.8352, 0.9993], ["Si", 0.0066, 0.9997, 0.9994], ["Si", 0.1608, 0.3323, 0.9996], ["Si", 0.332, 0.6623, 0.0085], ["Si", 0.3377, 0.169, 0.0009], ["Si", 0.4958, 0.5002, 0.9968], ["Si", 0.6763, 0.8317, 0.9987], ["Si", 0.495, 0.9967, 0.9984], ["Si", 0.6642, 0.3284, 0.999], ["Si", 0.8353, 0.6643, 0.9993], ["Si", 0.8309, 0.1561, 0.0003], ["C", 0.1676, 0.6669, 0.0136], ["C", 0.3342, 0.0007, 0.0135], ["C", 0.1692, 0.1688, 0.0127], ["C", 0.3302, 0.4949, 0.0137], ["C", 0.504, 0.8317, 0.0114], ["C", 0.5025, 0.3364, 0.0125], ["C", 0.6664, 0.6633, 0.0119], ["C", 0.8369, 0.9958, 0.0135], ["C", 0.6647, 0.1615, 0.0122], ["C", 0.8323, 0.4966, 0.0123], ["C", 0.9993, 0.8314, 0.0133], ["C", 0.9954, 0.3311, 0.0126], ["Si", 0.1659, 0.6668, 0.0531], ["Si", 0.3333, 0.0005, 0.0522], ["Si", 0.1667, 0.1667, 0.052], ["Si", 0.3327, 0.4982, 0.0531], ["Si", 0.5015, 0.8338, 0.0526], ["Si", 0.5013, 0.3348, 0.0517], ["Si", 0.6671, 0.6659, 0.0515], ["Si", 0.8343, 0.9985, 0.0523], ["Si", 0.6658, 0.1661, 0.0517], ["Si", 0.8324, 0.4987, 0.0517], ["Si", 0.9999, 0.8335, 0.0521], ["Si", 0.9983, 0.3326, 0.0519], ["C", 0.1667, 0.5, 0.0653], ["C", 0.3333, 0.8333, 0.0653], ["C", 0.1667, 1.0, 0.0653], ["C", 0.3333, 0.3333, 0.0653], ["C", 0.5, 0.6667, 0.0653], ["C", 0.5, 0.1667, 0.0653], ["C", 0.6667, 0.5, 0.0653], ["C", 0.8333, 0.8333, 0.0653], ["C", 0.6667, 1.0, 0.0653], ["C", 0.8333, 0.3333, 0.0653], ["C", 0.0, 0.6667, 0.0653], ["C", 0.0, 0.1667, 0.0653], ["Si", 0.1667, 0.5, 0.1047], ["Si", 0.3333, 0.8333, 0.1047], ["Si", 0.1667, 1.0, 0.1047], ["Si", 0.3333, 0.3333, 0.1047], ["Si", 0.5, 0.6667, 0.1047], ["Si", 0.5, 0.1667, 0.1047], ["Si", 0.6667, 0.5, 0.1047], ["Si", 0.8333, 0.8333, 0.1047], ["Si", 0.6667, 1.0, 0.1047], ["Si", 0.8333, 0.3333, 0.1047], ["Si", 0.0, 0.6667, 0.1047], ["Si", 0.0, 0.1667, 0.1047], ["C", 0.1667, 0.6667, 0.1178], ["C", 0.3333, 0.0, 0.1178], ["C", 0.1667, 0.1667, 0.1178], ["C", 0.3333, 0.5, 0.1178], ["C", 0.5, 0.8333, 0.1178], ["C", 0.5, 0.3333, 0.1178], ["C", 0.6667, 0.6667, 0.1178], ["C", 0.8333, 0.0, 0.1178], ["C", 0.6667, 0.1667, 0.1178], ["C", 0.8333, 0.5, 0.1178], ["C", 0.0, 0.8333, 0.1178], ["C", 0.0, 0.3333, 0.1178], ["Si", 0.1667, 0.6667, 0.157], ["Si", 0.3333, 0.0, 0.157], ["Si", 0.1667, 0.1667, 0.157], ["Si", 0.3333, 0.5, 0.157], ["Si", 0.5, 0.8333, 0.157], ["Si", 0.5, 0.3333, 0.157], ["Si", 0.6667, 0.6667, 0.157], ["Si", 0.8333, 0.0, 0.157], ["Si", 0.6667, 0.1667, 0.157], ["Si", 0.8333, 0.5, 0.157], ["Si", 0.0, 0.8333, 0.157], ["Si", 0.0, 0.3333, 0.157], ["C", 1.0, 0.5, 0.17], ["C", 0.1667, 0.8333, 0.17], ["C", 0.0, 0.0, 0.17], ["C", 0.1667, 0.3333, 0.17], ["C", 0.3333, 0.6667, 0.17], ["C", 0.3333, 0.1667, 0.17], ["C", 0.5, 0.5, 0.17], ["C", 0.6667, 0.8333, 0.17], ["C", 0.5, 1.0, 0.17], ["C", 0.6667, 0.3333, 0.17], ["C", 0.8333, 0.6667, 0.17], ["C", 0.8333, 0.1667, 0.17], ["Si", 1.0, 0.5, 0.2094], ["Si", 0.1667, 0.8333, 0.2094], ["Si", 0.0, 0.0, 0.2094], ["Si", 0.1667, 0.3333, 0.2094], ["Si", 0.3333, 0.6667, 0.2094], ["Si", 0.3333, 0.1667, 0.2094], ["Si", 0.5, 0.5, 0.2094], ["Si", 0.6667, 0.8333, 0.2094], ["Si", 0.5, 1.0, 0.2094], ["Si", 0.6667, 0.3333, 0.2094], ["Si", 0.8333, 0.6667, 0.2094], ["Si", 0.8333, 0.1667, 0.2094], ["C", 0.1667, 0.6667, 0.2225], ["C", 0.3333, 0.0, 0.2225], ["C", 0.1667, 0.1667, 0.2225], ["C", 0.3333, 0.5, 0.2225], ["C", 0.5, 0.8333, 0.2225], ["C", 0.5, 0.3333, 0.2225], ["C", 0.6667, 0.6667, 0.2225], ["C", 0.8333, 0.0, 0.2225], ["C", 0.6667, 0.1667, 0.2225], ["C", 0.8333, 0.5, 0.2225], ["C", 0.0, 0.8333, 0.2225], ["C", 0.0, 0.3333, 0.2225], ["H", 0.1667, 0.6667, 0.2447], ["H", 0.3333, 0.0, 0.2447], ["H", 0.1667, 0.1667, 0.2447], ["H", 0.3333, 0.5, 0.2447], ["H", 0.5, 0.8333, 0.2447], ["H", 0.5, 0.3333, 0.2447], ["H", 0.6667, 0.6667, 0.2447], ["H", 0.8333, 0.0, 0.2447], ["H", 0.6667, 0.1667, 0.2447], ["H", 0.8333, 0.5, 0.2447], ["H", 0.0, 0.8333, 0.2447], ["H", 0.0, 0.3333, 0.2447], ["N", 0.3255, 0.0315, 0.6625], ["N", 0.6074, 0.1612, 0.9115], ["La", 0.7416, 0.8989, 0.6978], ["La", 0.5855, 0.1436, 0.6405], ["O", 0.0789, 0.5226, 0.812], ["La", 0.8957, 0.7383, 0.7553], ["O", 0.1527, 0.3391, 0.9661], ["O", 0.2987, 0.0566, 0.9185], ["N", 0.7746, 0.2859, 0.841], ["N", 0.9058, 0.3531, 0.6569], ["O", 0.6964, 0.9675, 0.7547], ["La", 0.4522, 0.8903, 0.7423], ["O", 0.6329, 0.3468, 0.6733], ["O", 0.6663, 0.3353, 0.6052], ["La", 0.1333, 0.5406, 0.6396], ["O", 0.0129, 0.5228, 0.9658], ["O", 0.4706, 0.9801, 0.6043], ["N", 0.5004, 0.5184, 0.609], ["O", 0.4592, 0.4524, 0.7364], ["N", 0.7864, 0.6137, 0.854], ["La", 0.7309, 0.2062, 0.7654], ["La", 0.2297, 0.2363, 0.9359], ["O", 0.5669, 0.7479, 0.9093], ["La", 0.1452, 0.8505, 0.6936], ["La", 0.8642, 0.3175, 0.9387], ["O", 0.7157, 0.6674, 0.789], ["N", 0.4031, 0.5871, 0.8337], ["O", 0.9047, 0.1459, 0.6998], ["La", 0.1081, 0.5634, 0.8769], ["O", 0.2417, 0.276, 0.6971], ["La", 0.0783, 0.7891, 0.94], ["N", 0.2615, 0.2756, 0.802], ["O", 0.8125, 0.1648, 0.6039], ["O", 0.8278, 0.1288, 0.9668], ["O", 0.8415, 0.6742, 0.6014], ["La", 0.8243, 0.3099, 0.7], ["La", 0.5175, 0.7468, 0.6357], ["O", 0.1549, 0.3318, 0.6074], ["O", 0.0865, 0.3062, 0.8608], ["O", 0.9904, 0.5188, 0.6028], ["La", 0.3217, 0.7483, 0.8172], ["O", 0.9448, 0.1372, 0.9174], ["La", 0.9644, 0.8316, 0.8673], ["La", 0.0981, 0.5612, 0.7598], ["O", 0.9458, 0.8815, 0.7154], ["N", 0.6996, 0.8451, 0.6037], ["La", 0.6657, 0.3662, 0.877], ["Ti", 0.4908, 0.1335, 0.9428], ["La", 0.6566, 0.6012, 0.9324], ["La", 0.5953, 0.6948, 0.8641], ["La", 0.0468, 0.2912, 0.8111], ["Ti", 0.8709, 0.9766, 0.9422], ["La", 0.4492, 0.5065, 0.7834], ["La", 0.7593, 0.9004, 0.7989], ["La", 0.9231, 0.1497, 0.6409], ["O", 0.8441, 0.6646, 0.9654], ["La", 0.3239, 0.3263, 0.8513], ["N", 0.0231, 0.0066, 0.9632], ["La", 0.4207, 0.7423, 0.9427], ["N", 0.4737, 0.5089, 0.9619], ["O", 0.536, 0.9456, 0.8462], ["N", 0.0602, 0.717, 0.6536], ["O", 0.5055, 0.765, 0.7076], ["O", 0.3373, 0.166, 0.6037], ["O", 0.9023, 0.4797, 0.902], ["N", 0.4459, 0.1701, 0.845], ["O", 0.7652, 0.7793, 0.6558], ["O", 0.3519, 0.1754, 0.9669], ["La", 0.3294, 0.5282, 0.7085], ["O", 0.6773, 0.0029, 0.6584], ["O", 0.196, 0.681, 0.718], ["O", 0.8454, 0.4782, 0.758], ["O", 0.1678, 0.7833, 0.853], ["O", 0.092, 0.7639, 0.7805], ["O", 0.6925, 0.8368, 0.9641], ["O", 0.6552, 0.3084, 0.9644], ["O", 0.4929, 0.4423, 0.8893], ["O", 0.887, 0.8438, 0.9158], ["Ti", 0.8402, 0.8258, 0.6205], ["O", 0.3568, 0.665, 0.7709], ["La", 0.3523, 0.3388, 0.6362], ["La", 0.0669, 0.1366, 0.7334], ["N", 0.4709, 0.0198, 0.7905], ["O", 0.3165, 0.6792, 0.6043], ["N", 0.4765, 0.9793, 0.9628], ["La", 0.2464, 0.0447, 0.7884], ["La", 0.8535, 0.5245, 0.8138], ["La", 0.8386, 0.1211, 0.8728], ["O", 0.2603, 0.0626, 0.7391], ["O", 0.5919, 0.1443, 0.7236], ["O", 0.9759, 0.973, 0.7766], ["N", 0.2427, 0.732, 0.9114], ["La", 0.3793, 0.9634, 0.8837], ["N", 0.01, 0.9914, 0.608], ["Ti", 0.5612, 0.1098, 0.8259], ["N", 0.8511, 0.952, 0.8458], ["La", 0.4387, 0.2453, 0.7094], ["La", 0.8085, 0.5177, 0.6398], ["La", 0.2124, 0.9191, 0.623], ["N", 0.7731, 0.2504, 0.8127], ["O", 0.341, 0.5365, 0.6604], ["O", 0.0078, 0.306, 0.7582]]}, "definitions": "The barrier for holes is the channel's valence edge less the insulator's, and that for electrons is the insulator's conduction edge less the channel's. By our own rule, the glass's valence edge passes over one filled level for every 20 anions, which in oxides usually puts it 0.2 to 0.7 eV under the highest, and with nitrogen can put it further. Its conduction edge passes over up to as many empty levels that are spread over fewer than ten atoms.", "run_times": ["r²SCAN and HSE06 on the channel's crystal (8 atoms): 8 s on 16 vCPUs (Intel Xeon).", "melt, quench and vibrations of the glass with PET-MAD, 6 runs (94 atoms): 1,612 to 3,004 s each on 4 vCPUs (AMD EPYC).", "r²SCAN relaxation of the glass in the DFT code, 6 runs (94 atoms): 431 to 1,083 s each on 16 vCPUs (Intel Xeon).", "levels of the glass in the DFT code, once with HSE06 and twice with dielectric-dependent PBE0, 6 runs (94 atoms): 451 to 724 s each on 16 vCPUs (Intel Xeon).", "melt and quench of the insulator on the channel with PET-MAD, 10 runs (270 atoms): 1,192 to 2,024 s each on 16 vCPUs (AMD EPYC).", "r²SCAN relaxation of the stack in the DFT code, 10 runs (366 atoms): 416 to 1,172 s each on 16 vCPUs (Intel Xeon)."]}